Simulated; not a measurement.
{"formula": "CrPSe3", "space_group": "Pnma", "property": "refractive index and optical absorption", "method": {"name": "r²SCAN+rVV10 by independent particles, moved to HSE06's gap, without excitons, local fields, phonons or spin–orbit coupling", "program": "dft", "known_error": "We have no test on magnets, and in our tests on 54 other crystals with direct gaps over 1.2 eV, it missed the refractive index measured below the gap by 3% on average."}, "notes": ["HSE06 can open a false gap in a magnetic chalcogenide, pnictide or intermetallic compound of V, Cr, Fe, Co or Ni that is really a metal, or make a real gap far too wide: in one of our tests three times the measured one.", "The onsets share the error of HSE06's gap. In our tests on 44 magnetic insulators of 3d metals, HSE06 missed the measured gap, mostly an edge of absorption, by 0.7 eV on average, and was usually too wide.", "The remaining notes are on the crystal's structure and ground state.", "r²SCAN+rVV10 can choose the wrong magnetic order, or give one to a crystal that really has none."], "caution": "Some of these results are doubtful; see the notes after them.", "structure": {"cell": {"a": 9.393, "b": 3.582, "c": 13.28}, "sites": [["Cr", "4c", 0.1508, 0.25, 0.0432], ["P", "4c", 0.0636, 0.25, 0.6407], ["Se", "4c", 0.0039, 0.25, 0.8879], ["Se", "4c", 0.1696, 0.25, 0.4839], ["Se", "4c", 0.2941, 0.25, 0.2067]], "relaxed_in": "r²SCAN+rVV10", "starting_structure": "a guess, made by putting other elements into another crystal's structure, and relaxing or resizing it with learned potentials"}, "values": {"refractive_index_at_long_wavelengths": 3.45, "electronic_permittivity": 11.9, "refractive_index_at_589_nm": 3.68, "refractive_index_at_589_nm_by_polarisation": {"along a": 3.45, "along b": 3.97, "along c": 3.7}, "birefringence_at_long_wavelengths": 0.377, "birefringence_at_589_nm": 0.519, "abbe_number": null, "onset_of_direct_absorption_at_1_per_μm_eV": 1.0, "onset_above_band_gap_eV": 0.32, "onset_of_direct_absorption_at_10_per_μm_eV": 1.64, "direct_absorption_at_589_nm_per_μm": 26, "efficiency_of_an_ideal_solar_cell_0.5_μm_thick_by_direct_absorption_percent": 18.5}, "ground_state": {"method": "r²SCAN+rVV10", "program": "dft", "energy_above_hull_meV_per_atom": 58, "magnetic_order": "ferromagnetic"}, "notes_on_the_results": {"notes": ["Every transition is moved up by 0.44 eV, which makes the least direct gap 0.69 eV, as in HSE06. That is also its band gap.", "The transition across r²SCAN+rVV10's least direct gap, at Γ, is forbidden or nearly so: its Kane energy 2|p|²/m is under 0.01 eV. The first transition at that point whose mean Kane energy is 1 eV or more lies 0.61 eV higher.", "Direct absorption that is under 1 per μm, but can still matter in a thick piece, begins at the least direct gap of 0.69 eV.", "Some polarisation reaches 1 per μm at 0.87 eV, and at 1.15 eV all of them do, a spread of 0.28 eV. By axis, it is first reached at 1.05 eV along a, 0.87 eV along b and 1.15 eV along c.", "Up to 8 eV, the mean ε₂, smoothed by 0.1 eV, has peaks of 9.1 at 2.1 eV and 11 at 5.0 eV.", "Light of 589 nm lies above the direct gap, so the index there is the real part of a complex one, which we haven't tested and which can change fast with the wavelength. The mean index doesn't rise from 656 nm to 486, where it is 3.94 and 3.42, so it has no Abbe number.", "Sunlight (AM1.5G) offers 61.0 mA/cm² above the band gap of 0.69 eV, of which a film 500 nm thick on a mirror, with no reflection at its front, absorbs 49.5. With only the radiative loss of a perfect absorber with that gap, a film's efficiency would be 18.5%. That is as uncertain as the absorption near the edge.", "The shift exceeds the gap that it corrects, so the strength of the absorption near the edge is uncertain. Where that absorption is strong, the index is uncertain too, even at long wavelengths. In a magnet one shift for all transitions is crude, and those within an ion's own shell, which colour many such crystals, are missing. Local fields would lower the index and the absorption most for light polarised perpendicular to its chains.", "The remaining notes are on the crystal's structure and ground state.", "Calculated moments can open a gap as narrow as this crystal's in one that is really a metal, as r²SCAN's do in TaSe₂, though a real gap may also be wider."]}, "run_times": {"this_property": ["HSE06 single point with band energies, 2 runs (20 atoms, 24 k-points, spin-polarised): 1.9 min (bands at 2 k-points) and 1.9 min (bands at 5 k-points) on 16 vCPUs (Intel Xeon).", "HSE06 single point with band energies (20 atoms, 24 k-points, bands at 2 k-points, spin-polarised): 49 s on 32 vCPUs (AMD EPYC).", "PBEsol+U single point, 6 runs (20 atoms, 6 k-points, spin-polarised): 13 to 24 s each on 4 vCPUs (Intel Xeon), summing to 2.0 min.", "PBEsol+U search for the lowest filling of the orbitals (20 atoms, 6 k-points, spin-polarised, light settings): 51 s on 4 vCPUs (Intel Xeon).", "r²SCAN+rVV10 single point with independent-particle optics (20 atoms, 128 k-points, 64-point k-mesh for the optics, 244 bands, k·p interpolation between the k-points, spin-polarised): 2.4 min on 16 vCPUs (Intel Xeon).", "r²SCAN+rVV10 single point with independent-particle optics (20 atoms, 128 k-points, 1 k-point for the optics, 45 empty bands, spin-polarised): 1.9 min on 16 vCPUs (Intel Xeon).", "Together these used 2.8 vCPU-hours."]}}